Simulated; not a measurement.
{"material": "ZnO with Mn on 16.7% of the cation sites, stress-free", "series": ["ZnO with 8 X on cation sites, in a cell of 48 formula units, stress-free: the element X changes", "ZnO with n Mn on cation sites, in a cell of 48 formula units, stress-free: the number n changes"], "method": "Plane-wave PAW DFT in our DFT code, with static nuclei, in a neutral periodic cell of 48 formula units, Zn40Mn8O48. Structures were searched with the learned potential PET-MAD, which also proposed the steps, and relaxed on r²SCAN+rVV10's forces at the k-point (¼, ¼, ¼). Values in r²SCAN, PBEsol and LDA are each relaxed again in that functional, on its own lattice, and HSE06's are single points on the r²SCAN+rVV10 structures. Energies, gaps and charges are taken on four k-points that include Γ, after a search for lower electronic states, which also tries spin in the main method, and in the others if the gap is narrow. A gap is between the last filled and the first empty level there, a defect's included. The smooth cutoff is centred at 570 eV, or 510 eV in HSE06. The cell's size and c/a are free, and it keeps its hexagonal or cubic shape. The cations are in one fixed quasi-random arrangement. The moments of Mn start high and parallel, and there is no Hubbard U. The search for lower states seldom changes that order, though opposed moments can lie lower, and by unlike amounts in different structures. Coordinations are Hoppe's effective ones, with their weighted bond lengths. The layered structure is the wurtzite's own cell, relaxed with each column's mean buckling held at zero, so it needn't be a minimum. Rock salt and zinc blende have a quasi-random arrangement of their own. Two cells' levels are lined up by the mean electrostatic potential at their O atoms. There is no vibrational, surface or interface energy.", "known_errors": ["The checks against measurements give mean differences, for r²SCAN+rVV10 unless another method is named. Our marks were set beforehand. A value's is in brackets, and changes between compositions or stresses have to be within 50% of their size, with 80% going the right way.", "The lattice constant a, against AlScN and GaScN films: 0.8% off on 13 values (mark 1%); the changes are 31% off; 9 of 9 go the right way. This met our marks.", "The ratio c/a, against AlScN, AlBN, GaScN and ZnMgO films: 0.9% off on 20 values (mark 1.5%); the changes are 33% off; 12 of 12 go the right way. This met our marks.", "The HSE06 gap, against AlScN, AlBN, AlYN and ZnMgO films: 12% off on 13 values (mark 10%); the changes are 39% off; 7 of 8 go the right way. This missed our marks.", "The dopant's share past which rock salt is lower than wurtzite, against where it first appears in films: 33% off on 4 values (mark 25%). This missed our marks. It's 49% against 35 to 40% in AlScN, 37% against 58% in ZnMgO, and 19% against 30% in AlCrN.", "Other dopants weren't checked, nor the effects of vacancies or strain.", "VASP's r²SCAN+rVV10 differs by 1% on 7 energies (of 339 meV per formula unit on average).", "In undoped crystals, on 33 energies (of 350 meV per formula unit on average), the differences from the RPA are 3% for r²SCAN+rVV10, 5% for r²SCAN, 9% for PBEsol, 6% for LDA and 4% for HSE06.", "A doped cell's stress-free phases are searched twice, the second time harder. So a lower form may remain.", "Another quasi-random arrangement of the dopants changed 36 energies between phases by 5% on average, and 27 meV per formula unit at most."], "doubts": ["Some of these results are doubtful; see the notes after them."], "energy_over_the_wurtzite_phase_meV_per_formula_unit": {"layered hexagonal (held flat)": {"r²SCAN+rVV10": 88.8, "r²SCAN": 100.4, "PBEsol": 105.1, "LDA": 106.7, "HSE06": 112.8, "methods_agree_on_the_sign": "yes"}, "rock salt": {"r²SCAN+rVV10": 117.4, "r²SCAN": 170.4, "PBEsol": 192.6, "LDA": 185.8, "HSE06": 222.3, "methods_agree_on_the_sign": "yes"}, "zinc blende": {"r²SCAN+rVV10": 16.4, "r²SCAN": 17.0, "PBEsol": 10.9, "LDA": 9.5, "HSE06": 23.6, "methods_agree_on_the_sign": "yes"}}, "lowest_of_these": {"r²SCAN+rVV10": "wurtzite", "r²SCAN": "wurtzite", "PBEsol": "wurtzite", "LDA": "wurtzite", "HSE06": "wurtzite"}, "changes": {"from": "ZnO, stress-free", "the layered hexagonal (held flat) phase's energy over the wurtzite phase's, in meV per formula unit": {"r²SCAN+rVV10": -18.8, "r²SCAN": -18.4, "PBEsol": -16.6, "LDA": -17.7, "HSE06": -18.4, "methods_agree_on_the_sign": "yes"}, "the rock salt phase's energy over the wurtzite phase's, in meV per formula unit": {"r²SCAN+rVV10": -34.3, "r²SCAN": -35.5, "PBEsol": -31.6, "LDA": -30.9, "HSE06": -41.1, "methods_agree_on_the_sign": "yes"}, "the zinc blende phase's energy over the wurtzite phase's, in meV per formula unit": {"r²SCAN+rVV10": -1.0, "r²SCAN": -1.0, "PBEsol": -3.1, "LDA": -3.7, "HSE06": 0.7, "methods_agree_on_the_sign": "too close to tell"}, "the wurtzite phase's gap, in eV": {"r²SCAN+rVV10": -1.18, "r²SCAN": -1.23, "PBEsol": -0.72, "LDA": -0.81, "HSE06": -1.22, "methods_agree_on_the_sign": "yes"}, "the wurtzite phase's last filled and first empty levels, in eV": {"HSE06": [1.15, -0.07]}}, "phases": {"wurtzite": {"search": "PET-MAD relaxed 51 starts, of which 51 kept this phase, and r²SCAN+rVV10 refined 2.", "r²SCAN+rVV10": {"a_A": 3.248, "c_A": 5.225, "c_over_a": 1.609, "mean_u": 0.3799, "least_and_most_buckling_of_a_column_A": [0.56, 0.64], "volume_per_cation_site_A3": 23.87, "by_element": {"Zn": {"coordination": 4.0, "bond_A": 1.969, "bader_charge_e": 1.28}, "Mn": {"coordination": 4.0, "bond_A": 2.034, "bader_charge_e": 1.44}, "O": {"coordination": 4.0, "bond_A": 1.978, "bader_charge_e": -1.31}}, "moment_muB": 40.0}, "r²SCAN": {"a_A": 3.258, "c_A": 5.242}, "PBEsol": {"a_A": 3.245, "c_A": 5.244}, "LDA": {"a_A": 3.202, "c_A": 5.185}, "gap_eV": {"r²SCAN+rVV10": 0.03, "r²SCAN": 0.03, "PBEsol": 0.0, "LDA": 0.0, "HSE06": 1.35}}, "layered hexagonal (held flat)": {"r²SCAN+rVV10": {"a_A": 3.443, "c_A": 4.446, "c_over_a": 1.291, "mean_u": 0.5, "least_and_most_buckling_of_a_column_A": [0.0, 0.0], "volume_per_cation_site_A3": 22.83, "by_element": {"Zn": {"coordination": 4.4, "bond_A": 2.029, "bader_charge_e": 1.3}, "Mn": {"coordination": 4.7, "bond_A": 2.098, "bader_charge_e": 1.47}, "O": {"coordination": 4.5, "bond_A": 2.04, "bader_charge_e": -1.33}}, "moment_muB": 39.5}, "r²SCAN": {"a_A": 3.45, "c_A": 4.473}, "PBEsol": {"a_A": 3.438, "c_A": 4.48}, "LDA": {"a_A": 3.4, "c_A": 4.408}, "gap_eV": {"r²SCAN+rVV10": 0.0, "r²SCAN": 0.0, "PBEsol": 0.0, "LDA": 0.0, "HSE06": 0.9}, "last_filled_and_first_empty_levels'_shifts_from_the_wurtzite_phase_eV": {"HSE06": [0.52, 0.07]}}, "rock salt": {"search": "PET-MAD relaxed 51 starts, of which 51 kept this phase, and r²SCAN+rVV10 refined 2.", "r²SCAN+rVV10": {"a_A": 4.283, "volume_per_cation_site_A3": 19.64, "by_element": {"Zn": {"coordination": 6.0, "bond_A": 2.133, "bader_charge_e": 1.33}, "Mn": {"coordination": 6.0, "bond_A": 2.177, "bader_charge_e": 1.49}, "O": {"coordination": 6.0, "bond_A": 2.14, "bader_charge_e": -1.35}}, "moment_muB": 40.0}, "r²SCAN": {"a_A": 4.296}, "PBEsol": {"a_A": 4.289}, "LDA": {"a_A": 4.237}, "gap_eV": {"r²SCAN+rVV10": 0.03, "r²SCAN": 0.03, "PBEsol": 0.0, "LDA": 0.0, "HSE06": 1.01}, "last_filled_and_first_empty_levels'_shifts_from_the_wurtzite_phase_eV": {"HSE06": [0.66, 0.32]}}, "zinc blende": {"search": "PET-MAD relaxed 51 starts, of which 51 kept this phase, and r²SCAN+rVV10 refined 2.", "r²SCAN+rVV10": {"a_A": 4.568, "volume_per_cation_site_A3": 23.83, "by_element": {"Zn": {"coordination": 4.0, "bond_A": 1.968, "bader_charge_e": 1.28}, "Mn": {"coordination": 4.0, "bond_A": 2.031, "bader_charge_e": 1.43}, "O": {"coordination": 4.0, "bond_A": 1.977, "bader_charge_e": -1.3}}, "moment_muB": 40.0}, "r²SCAN": {"a_A": 4.582}, "PBEsol": {"a_A": 4.571}, "LDA": {"a_A": 4.513}, "gap_eV": {"r²SCAN+rVV10": 0.0, "r²SCAN": 0.0, "PBEsol": 0.0, "LDA": 0.0, "HSE06": 1.23}, "last_filled_and_first_empty_levels'_shifts_from_the_wurtzite_phase_eV": {"HSE06": [0.0, -0.11]}}}, "r²SCAN+rVV10_structure_of_the_wurtzite_phase": {"cell_A": [[9.744, 0.0, 0.0], [0.0, 11.252, 0.0], [0.0, 0.0, 10.451]], "fractional_positions": {"Zn": "0.0001 0.0008 0.9999; 0.1659 0.2489 0.9995; 0.0001 0.1656 0.2505; 0.1647 0.4141 0.2489; 0.9980 0.0002 0.4998; 0.1642 0.2494 0.5006; 0.9997 0.1669 0.7499; 0.1654 0.4146 0.7517; 0.0015 0.5008 0.9984; 0.1640 0.7516 0.9996; 0.0004 0.6679 0.2503; 0.1649 0.9190 0.2480; 0.9987 0.5003 0.5023; 0.1630 0.7517 0.4998; 0.9991 0.6664 0.7493; 0.1639 0.9188 0.7515; 0.3320 0.0001 0.0001; 0.4998 0.2496 0.0018; 0.3321 0.1682 0.2484; 0.5018 0.4130 0.2493; 0.5016 0.2480 0.4982; 0.3323 0.1658 0.7516; 0.3319 0.4980 0.0034; 0.4999 0.7503 0.9983; 0.4995 0.9197 0.2504; 0.5017 0.7512 0.5020; 0.5006 0.9186 0.7495; 0.8339 0.2505 0.9982; 0.6678 0.1654 0.2518; 0.6689 0.9992 0.5001; 0.8337 0.2493 0.5018; 0.6681 0.1657 0.7483; 0.8356 0.4166 0.7510; 0.6670 0.5004 0.9990; 0.8355 0.7498 0.9982; 0.8353 0.9175 0.2510; 0.6687 0.4998 0.5028; 0.8340 0.7497 0.5012; 0.6690 0.6682 0.7504; 0.8353 0.9163 0.7483", "Mn": "0.3320 0.0008 0.4989; 0.5026 0.4127 0.7514; 0.3310 0.6678 0.2474; 0.3322 0.4976 0.4960; 0.3313 0.6694 0.7519; 0.6671 0.0002 0.9993; 0.8361 0.4146 0.2499; 0.6681 0.6689 0.2502", "O": "0.9992 0.0013 0.1885; 0.1649 0.2487 0.1885; 0.9987 0.1660 0.4397; 0.1591 0.4138 0.4375; 0.9995 0.0019 0.6887; 0.1666 0.2489 0.6900; 0.9998 0.1667 0.9387; 0.1666 0.4152 0.9408; 0.0048 0.5035 0.1871; 0.1611 0.7545 0.1877; 0.9989 0.6654 0.4396; 0.1607 0.9160 0.4367; 0.0012 0.4999 0.6912; 0.1604 0.7545 0.6884; 0.0007 0.6661 0.9380; 0.1659 0.9176 0.9402; 0.3325 0.0015 0.1901; 0.5014 0.2468 0.1907; 0.3321 0.1724 0.4372; 0.5068 0.4141 0.4391; 0.3320 0.9994 0.6939; 0.4997 0.2426 0.6869; 0.3334 0.1670 0.9409; 0.4992 0.4166 0.9459; 0.3335 0.4940 0.1930; 0.4998 0.7567 0.1862; 0.3327 0.6724 0.4439; 0.5046 0.9157 0.4392; 0.3293 0.4972 0.6915; 0.5046 0.7526 0.6907; 0.3315 0.6653 0.9476; 0.4951 0.9155 0.9379; 0.6680 0.9997 0.1940; 0.8336 0.2442 0.1870; 0.6687 0.1655 0.4409; 0.8336 0.4157 0.4448; 0.6684 0.9994 0.6898; 0.8338 0.2506 0.6909; 0.6663 0.1718 0.9369; 0.8344 0.4176 0.9406; 0.6636 0.4981 0.1873; 0.8387 0.7534 0.1869; 0.6671 0.6660 0.4451; 0.8338 0.9152 0.4401; 0.6717 0.5023 0.6916; 0.8345 0.7505 0.6898; 0.6673 0.6673 0.9402; 0.8383 0.9148 0.9368"}}, "notes_on_the_results": {"doubts": ["In r²SCAN+rVV10 the wurtzite phase has almost no gap, for which these k-points are few.", "In r²SCAN+rVV10 the layered phase has almost no gap, for which these k-points are few.", "In the r²SCAN+rVV10 relaxation's own k-point and electronic state, the layered phase lies at 91.8 meV per formula unit, and not 88.8.", "In r²SCAN+rVV10 the rock salt phase has almost no gap, for which these k-points are few.", "In the zinc blende phase our DFT code warned of lower_energy_magnetic_state.", "In r²SCAN+rVV10 the zinc blende phase has almost no gap, for which these k-points are few."]}, "run_times": ["one phase's search with PET-MAD, and its r²SCAN+rVV10 relaxations in our DFT code, 6 runs (96 atoms): 208 to 290 s each on 8 vCPUs (AMD EPYC 9755, Intel Xeon).", "one route's r²SCAN+rVV10 relaxations and elastic bands in our DFT code, with starts and steps from PET-MAD (96 atoms): 1,426 s on 8 vCPUs (AMD EPYC 9755).", "r²SCAN+rVV10 single points in our DFT code, with a search for lower electronic states and Bader charges (96 atoms): 2,121 s on 8 vCPUs (AMD EPYC 9755).", "the phases, bands and saddle relaxed again in r²SCAN, in our DFT code, with steps from PET-MAD (96 atoms): 1,009 s on 8 vCPUs (AMD EPYC 9755).", "r²SCAN single points in our DFT code, with a search for lower electronic states (96 atoms): 2,015 s on 8 vCPUs (AMD EPYC 9755).", "the phases, bands and saddle relaxed again in PBEsol, in our DFT code, with steps from PET-MAD (96 atoms): 1,393 s on 8 vCPUs (AMD EPYC 9755).", "PBEsol single points in our DFT code, with a search for lower electronic states (96 atoms): 1,598 s on 8 vCPUs (AMD EPYC 9755).", "the phases, bands and saddle relaxed again in LDA, in our DFT code, with steps from PET-MAD (96 atoms): 1,969 s on 8 vCPUs (AMD EPYC 9755).", "LDA single points in our DFT code, with a search for lower electronic states (96 atoms): 901 s on 8 vCPUs (AMD EPYC 9755).", "HSE06 single points in our DFT code, with a search for lower electronic states (96 atoms): 101 s on one H100."]}